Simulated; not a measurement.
{"formula": "Zn7Ga3", "space_group": "P-1", "property": "plasma frequency and Fermi velocity", "method": {"name": "r²SCAN", "program": "The DFT code and BoltzTraP2 26.3.1", "known_error": "In our tests on 28 metals, its plasma frequencies missed the measured ones by 13% in the median and were mostly too high, most of all in the magnets Fe and FeSn, at 1.7 and 2.6 times the measured."}, "notes": ["BoltzTraP2 interpolated the bands from 5378 irreducible k-points. The sums over the Fermi surface are at 300 K, without spin–orbit coupling. The plasma frequency is Drude's, unscreened. All electrons are taken to have one mean free path λ, which isn't calculated. Correlations that make electrons heavier are left out."], "caution": "The crystal's structure or ground state is in some doubt; see the notes after the results.", "values": {"plasma_frequency_eV": 7.96, "rms_fermi_velocity_1e5_m_per_s": 12.3, "resistivity_times_mean_free_path_1e-16_ohm_m2": 10.2, "lowest_plasma_frequency_eV": 6.3, "highest_plasma_frequency_eV": 9.26, "resistivity_times_mean_free_path_along_best_axis_1e-16_ohm_m2": 7.97, "resistivity_times_mean_free_path_along_worst_axis_1e-16_ohm_m2": 14.7}, "structure": {"cell": {"a": 4.096, "b": 5.477, "c": 7.263, "alpha": 101.6, "beta": 91.62, "gamma": 98.34}, "sites": [["Zn", "1a", 0, 0, 0], ["Zn", "2i", 0.2398, 0.6003, 0.4167], ["Zn", "2i", 0.3835, 0.6965, 0.7872], ["Zn", "2i", 0.4447, 0.208, 0.8224], ["Ga", "1c", 0, 0.5, 0], ["Ga", "2i", 0.1348, 0.0906, 0.3696]], "relaxed_in": "r²SCAN", "starting_structure": "a calculated one from the Alexandria database"}, "ground_state": {"method": "r²SCAN", "program": "dft", "energy_above_hull_meV_per_atom": 58, "magnetic_order": "none"}, "notes_on_the_results": {"notes": ["The plasma frequency is 9.26 eV at 11° from [1−10], 8.03 at 22° from [111] and 6.30 at 10° from [11−1], with a root mean square of 7.96. On their own k-mesh, these sums have 0.25 states per eV and atom at the Fermi level.", "The resistivity times λ is 7.97 × 10⁻¹⁶ Ω m² at 12° from [1−10], 10.1 at 23° from [111] and 14.7 at 9° from [11−1], with a harmonic mean of 10.2.", "The remaining notes are on the crystal's structure and ground state.", "Started from a learned potential's guess instead, DFT relaxes the crystal into another form, with space group P-1 and 16.83 Å³ per atom, which is 16 meV per atom lower, and which the energy above the hull doesn't count."]}, "run_times": {"this_property": ["r²SCAN single point with band energies, 15 runs (10 atoms, 300 k-points): from 11 s (bands at 266 k-points) to 27 s (bands at 676 k-points) on 16 vCPUs, summing to 4.5 min.", "BoltzTraP2, band interpolation and Boltzmann transport, 3 runs (10 atoms): from 14 s (9 bands, 676 irreducible k-points) to 27 s (8 bands, 1,816 irreducible k-points) on 4 vCPUs (AMD EPYC), summing to 58 s.", "BoltzTraP2, band interpolation and Boltzmann transport (10 atoms, 9 bands, 5,378 irreducible k-points): 73 s on 32 vCPUs (Intel Xeon).", "Together these used 1.9 vCPU-hours."]}}